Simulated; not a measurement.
{"property": "XPS core-level shifts at a defect", "host": "monoclinic ZrO₂", "formula": "ZrO2", "space_group": "P2_1/c", "defect": "an interstitial F next to an interstitial H", "symbol": "F_i–H_i(0)", "charge": 0, "series": ["Core-level shifts of F in monoclinic ZrO₂", "Core-level shifts of the host's atoms around an interstitial guest next to an interstitial H in monoclinic ZrO₂"], "method": "Every value is calculated by DFT, and not measured, in the plane-wave PAW program VASP 6.6.1. The cell has 144 sites, on a lattice from r²SCAN in our DFT code, with one mean-value k-point, a cutoff of 410 eV and the PAW files F, H, O and Zr_sv. The start is the lowest state of this charge in an earlier search of many sites, shapes and spins, in r²SCAN and HSE06. Its relaxation is in the meta-GGA r²SCAN, as a closed shell. That state's bonds, charges and core levels are used to choose at most three atoms, within 5.5 Å of the defect. On that structure, r²SCAN, the screened hybrid HSE06 and the GGA PBEsol give each one's binding energy as the difference of two total energies (ΔSCF), without and with a whole core hole. Its electron leaves the cell, the valence electrons relax, and the atoms and the other core electrons are held. The hole has no spin, and there is no spin–orbit coupling. Such an energy holds a constant of the PAW file, so only its shift is given, from a reference in the same supercell. Our own code aligns each cell with the perfect one by its far atoms' core levels, and takes out the potential of a charged defect's images, as Kumagai and Oba's point charges (Phys. Rev. B 89, 195205) in the crystal's calculated static permittivity. Bader charges are from critic2, with the smooth valence density summed in the whole density's basins, so they can differ from all-electron ones. The warm-ups start from neutral atoms' density, which in a charged cell draws a harmless warning from VASP's mixer (BRMIX).", "definitions": "A positive shift is to a higher binding energy. It's that between two peaks of one sample, with one Fermi level, in the limit of few defects. A defect that moves the Fermi level also moves all the peaks together, which isn't counted. A charged defect's own potential is counted, with no screening by free carriers or by a nearby defect of the other sign. The initial-state part is from the Kohn–Sham core level in the ground state, and the screening part is the rest, which is negative where the electrons screen the hole better than at the reference. The final state is the one that an SCF with a closed shell reached, and there are no satellites, widths or intensities. Few atoms lie beside a dilute defect, so a shift doesn't show that its peak could be seen. A small v is a vacancy.", "lab_check": "This method missed its lab check, whose mark was a mean miss of 25%. On 36 shifts of a host's atom with one or two known bonds changed, r²SCAN's mean miss was 0.63 eV, or 56% of the measured shifts' mean size (59% in HSE06 and 52% in PBEsol). Of the 34 that were measured at 0.3 eV or more, it gave 33 the right sign and 1 almost no shift, but it gave the smaller shift of Si–H in silicon the wrong sign. All are lines of O, C, Si, Ge or As, so no metal's line was checked, and none was measured at a lone defect in a bulk crystal. They are of the same bond at a surface, at an interface or in a film, where its strain, screening and charge differ. Our shift was too large in 13 of the 14 where our defect was charged (mostly O–H), and too small in 15 of the 22 where it was neutral. On 6 shifts between two forms of a guest, mostly in heavily doped or implanted samples, r²SCAN's mean miss was 2.55 eV (89%), with every sign right. Most of that miss is from two shifts in SiO₂ between forms of opposite charge, which it made about 2.5 times too large.", "known_error": "In our tests in r²SCAN, a cell about twice as large moved 35 shifts at 16 charged defects by a mean 0.02 eV (1.5% of their mean size) and at most 0.08, and 12 shifts at 6 neutral ones by a mean 0.04 eV (6%) and at most 0.15, at a deep defect in silicon. A cutoff of 600 eV with harder PAW files for the light elements moved 20 shifts by a mean 0.01 eV (0.7%). Like atoms' core levels in the perfect cells differ by up to 0.04 eV, and mostly by under 0.01, so a shift of under 0.1 eV means little. Searching 61 defects again, with three times the random moves, found a lower state at 7 of their 183 stable charges (4%).", "notes": ["A list of an atom's neighbours stops at twelve or fourteen, and may skip mere contacts, so more atoms can lie within its range of lengths.", "H has no core level."], "lines": [{"line": "F 1s", "atom": "F2", "which": "the defect's own F", "neighbours_in_r²SCAN": "3 Zr at 2.14 to 2.42 Å and 6 O at 2.27 to 2.63 Å", "Bader_charge_in_r²SCAN_e": -0.8, "against": "the line of F_O(+1) in the same crystal", "shift_eV": {"r²SCAN": -1.65, "HSE06": -1.7, "PBEsol": -1.57}, "agreement_between_methods": "The three methods agree on the sign. They span 0.13 eV, or 8% of their mean size.", "parts_in_r²SCAN_eV": {"initial_state": -1.51, "screening": -0.14}, "alignment_and_images_included_in_r²SCAN_eV": -0.1, "reference_sites_in_r²SCAN": [{"neighbours": "3 Zr at 2.17 to 2.30 Å and 6 O at 2.50 to 2.80 Å", "Bader_charge_e": -0.8}]}, {"line": "Zr 3d", "atom": "Zr9", "which": "the Zr whose bonds the defect changes most, or one of several such, which is on or near a site of its own, 2.4 Å from the nearest part of the defect", "neighbours_in_r²SCAN": "7 O at 2.06 to 2.37 Å and 1 F at 2.35 Å", "Bader_charge_in_r²SCAN_e": 2.68, "against": "the line of Zr in the perfect crystal", "shift_eV": {"r²SCAN": 0.29, "HSE06": 0.32, "PBEsol": 0.26}, "agreement_between_methods": "The three methods agree on the sign. They span 0.06 eV, or 21% of their mean size.", "parts_in_r²SCAN_eV": {"initial_state": 0.33, "screening": -0.04}, "alignment_and_images_included_in_r²SCAN_eV": 0.06, "reference_sites_in_r²SCAN": [{"neighbours": "7 O at 2.05 to 2.27 Å", "Bader_charge_e": 2.66}]}, {"line": "O 1s", "atom": "O3", "which": "an O that is bonded to H, and is on or near a site of its own, 1.0 Å from the nearest part of the defect", "neighbours_in_r²SCAN": "1 H at 0.97 Å, 3 Zr at 2.21 to 2.37 Å, 1 F at 2.27 Å and 2 O at 2.51 to 2.69 Å", "Bader_charge_in_r²SCAN_e": -1.34, "against": "the line of O on the same kind of site in the perfect crystal", "shift_eV": {"r²SCAN": 1.87, "HSE06": 1.91, "PBEsol": 1.71}, "shift_from_the_mean_line_of_all_its_sites_eV": {"r²SCAN": 1.65, "HSE06": 1.66, "PBEsol": 1.49}, "agreement_between_methods": "The three methods agree on the sign. They span 0.20 eV, or 11% of their mean size.", "parts_in_r²SCAN_eV": {"initial_state": 1.17, "screening": 0.7}, "alignment_and_images_included_in_r²SCAN_eV": 0.06, "reference_sites_in_r²SCAN": [{"share": 0.5, "neighbours": "4 Zr at 2.15 to 2.27 Å", "Bader_charge_e": -1.36, "shift_from_the_mean_eV": 0.22}, {"is_this_atom's": true, "share": 0.5, "neighbours": "3 Zr at 2.05 to 2.16 Å", "Bader_charge_e": -1.3, "shift_from_the_mean_eV": -0.22}]}], "structure_in_r²SCAN": {"shape": "One H lies between the sites, with 1 O at 0.97 Å. One F lies between the sites, with 3 Zr at 2.14 to 2.42 Å and 6 O at 2.27 to 2.63 Å. Those two atoms are 3.22 Å apart.", "largest_force_eV_per_Å": 0.02, "triplet_above_the_closed_shell_at_this_structure_and_k_point_eV": 4.24, "nearest_and_most_shifted_atoms": {"columns": "atom, x, y and z (Å from the defect's middle), Bader charge (e), and initial-state shift (eV; F 1s, O 1s and Zr 3d) from its own site in the perfect crystal, or for one of the defect's own atoms from its reference", "rows": ["H1 0.324 -1.281 -0.920 +0.64 –", "F2 -0.324 1.282 0.921 -0.80 -1.51", "O3 0.006 -0.492 -0.451 -1.34 +1.17", "O4 -0.812 -2.783 -1.068 -1.31 +0.02", "Zr5 0.946 1.492 -0.793 +2.69 +0.20", "O6 2.013 -2.220 -1.985 -1.37 +0.04", "O7 -0.867 0.388 2.948 -1.27 -0.25", "O8 1.631 -2.347 0.630 -1.36 -0.05", "Zr9 0.489 -0.718 1.860 +2.68 +0.33", "Zr10 -2.257 1.810 2.275 +2.68 +0.29", "Zr11 -2.074 -1.249 -0.392 +2.65 +0.20", "O12 -1.264 3.492 1.615 -1.28 -0.11", "O13 -0.743 2.613 -1.157 -1.29 +0.00", "O14 2.097 0.359 0.863 -1.35 -0.09", "O15 1.677 2.955 0.614 -1.35 -0.04", "Zr16 0.961 -3.854 -0.767 +2.65 -0.01", "O17 -3.112 -2.247 -1.996 -1.35 +0.18", "O18 -1.166 0.007 5.407 -1.28 -0.14"]}, "references": {"F_O(+1)": "One F lies on a 3-fold site of O, with 3 Zr at 2.17 to 2.30 Å and 6 O at 2.50 to 2.80 Å. The site of O that holds F is of kind 2 of 2, which has 3 Zr at 2.05 to 2.16 Å in the perfect crystal."}, "primitive_cell_Å": ["5.1534 0.0000 -0.0098", "0.0000 5.2249 0.0000", "-0.8617 0.0000 5.2606"], "supercell_matrix": [[-1, -2, -1], [1, -2, 1], [-2, 1, 1]], "nearest_image_Å": 12.5}, "run_times": ["r²SCAN relaxation in VASP, with core levels and a triplet's single point, 2 runs (144 to 146 atoms): 848 to 906 s each on 16 vCPUs (AMD EPYC, Intel Xeon).", "r²SCAN relaxation of the perfect cell in VASP, with core levels and Bader charges (144 atoms): 405 s on 16 vCPUs (AMD EPYC).", "r²SCAN single point in VASP, and its Bader charges in critic2, 3 runs (144 to 146 atoms): 243 to 312 s each on 16 vCPUs (AMD EPYC).", "r²SCAN single points without a core hole and with each, in VASP, from a semilocal warm-up, 4 runs (144 to 146 atoms): 260 to 846 s each on 16 vCPUs (AMD EPYC, Intel Xeon).", "HSE06 single point without a core hole, in VASP, from a semilocal warm-up, 3 runs (144 to 146 atoms): 895 to 1,397 s each on 16 vCPUs (AMD EPYC).", "HSE06 single point with a core hole, in VASP, from a semilocal warm-up, 7 runs (144 to 146 atoms): 799 to 1,333 s each on 16 vCPUs (AMD EPYC, Intel Xeon).", "PBEsol single points without a core hole and with each, in VASP, from a semilocal warm-up, 4 runs (144 to 146 atoms): 239 to 1,276 s each on 16 vCPUs (AMD EPYC).", "PBEsol single point without a core hole, in VASP, from a semilocal warm-up (144 atoms): 140 s on 16 vCPUs (AMD EPYC)."]}